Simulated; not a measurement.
{"formula": "NiIr4", "space_group": "R-3m", "property": "phonon-limited electrical resistivity", "method": {"name": "An attempt at harmonic phonons and their coupling to each spin's electrons by linear response in PBEsol, without spin–orbit coupling", "program": "dft", "known_error": "It leaves out magnons and disorder of the spins, and in our tests it gave 0.24 to 0.79 times the measured resistivities of seven magnets that are ordered at 300 K, and Fe's current a polarisation of 21%, against 77% measured in a film (arXiv:2412.20531)."}, "notes": ["It's in PBEsol since we don't run r²SCAN's linear response on magnets.", "The remaining notes are on the crystal's structure and ground state.", "Another structure of this formula, one from Alexandria in space group I4/m, lies 12 meV per atom below the crystal.", "r²SCAN can give a metal moments that are too large, or that the real one lacks, and can choose the wrong order."], "caution": "The crystal's structure or ground state is in some doubt; see the notes after the results.", "structure": {"cell": {"a": 2.699, "c": 32.373}, "sites": [["Ni", "3a", 0, 0, 0], ["Ir", "6c", 0, 0, 0.201], ["Ir", "6c", 0, 0, 0.3969]], "relaxed_in": "r²SCAN", "starting_structure": "a calculated one from the Alexandria database"}, "values": {"resistivity_300K_microohm_cm": null}, "ground_state": {"method": "r²SCAN", "program": "dft", "energy_above_hull_meV_per_atom": 28, "magnetic_order": "ferromagnetic", "kind_of_order_is_decided_in_this_method": false}, "notes_on_the_results": {"notes": ["No value is given. PBEsol loses its moments, so the response would be of another state than the ground state's. Either state may be the real one.", "The remaining notes are on the crystal's structure and ground state.", "The magnetic order is undecided, since the lowest states are too close to rank with confidence."]}, "run_times": {"this_property": ["PBEsol single point, 3 runs (5 atoms): from 10 s (169 k-points, spin-polarised) to 30 s (1,568 k-points, spin-polarised) on 4 vCPUs (Intel Xeon), summing to 50 s.", "PBEsol relaxation, 2 runs (5 atoms): 20 s (1,568 k-points, 5 steps) and 36 s (675 k-points, spin-polarised, 7 steps) on 4 vCPUs (Intel Xeon).", "Together these used 7.1 vCPU-minutes."]}}